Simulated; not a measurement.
{"formula": "PbIBr", "space_group": "Pnma", "property": "point defect", "of": {"defect": "Bi on Pb's site"}, "method": {"name": "HSE06 supercell at one k-point, with the atoms held where r²SCAN+rVV10 left them after a search in PBEsol, and corrected for its size", "program": "VASP 6.6.1, with our DFT code for the band gap and the permittivities, and pydefect 0.10.1 for the correction", "known_error": "Twenty donors' levels were 0.13 eV from measured ones on average, but the eight deeper than 0.1 eV were 0.3 off and the worst 1.2."}, "notes": ["Charges from +1 to −3 were calculated, in a supercell of 48 atoms whose images lie 12.4 Å apart. There, at one mean-value k-point, away from Γ, VASP relaxed 22 defect structures with PBEsol, and then, with r²SCAN+rVV10, the best at each charge that the defect held. A relaxation stops, often at its first step in the second functional, once it is predicted to gain under 4 meV more in the first or 8 meV in the second, and that gain is counted. One that runs out of steps may have up to 50 meV left. The size correction (after Kumagai and Oba) uses a static permittivity of 22 to 60 by axis.", "Spin–orbit coupling is left out, and could move a level in the 6p shell of Bi by half an eV or more, though hardly one in its 6s shell.", "No charge more positive than +1 was calculated, so this Bi was never pentavalent, and a level may be missing low in the gap. Only the nearest neighbours are listed, so longer bonds may be left out.", "In such a compound of Pb, HSE06's gap may be too wide as well as too narrow, and the levels' depths err with it.", "The remaining notes are on the crystal's structure and ground state.", "Without spin–orbit coupling, the gap in r²SCAN+rVV10 of a halide of Tl or Pb is typically about 10% too narrow.", "With spin–orbit coupling a gap in r²SCAN+rVV10 is usually too narrow, so it needn't be nearer the real one than the gap without."], "values": {"host_band_gap_eV": 3.26, "stable_charges": [1, -1, -3], "further_charges_may_be_stable": true, "transition_levels": [{"charges": "+1/-1", "above_valence_band_eV": 2.38, "below_conduction_band_eV": 0.88}, {"charges": "-1/-3", "above_valence_band_eV": 2.68, "below_conduction_band_eV": 0.58}]}, "structure": {"cell": {"a": 8.664, "b": 4.443, "c": 10.485}, "sites": [["Pb", "4c", 0.1639, 0.25, 0.1546], ["I", "4c", 0.0004, 0.25, 0.6708], ["Br", "4c", 0.3428, 0.25, 0.4464]], "relaxed_in": "r²SCAN+rVV10", "starting_structure": "a calculated one from the Materials Project"}, "ground_state": {"method": "r²SCAN+rVV10", "program": "our DFT code", "energy_above_hull_meV_per_atom": 0, "magnetic_order": "none"}, "notes_on_the_results": {"notes": ["VASP then ran HSE06 on five of the defect's structures and on the perfect cell, with the atoms held. Those are the states that were stable in r²SCAN or might become so, and the hybrid hasn't tested any other charge. The valence-band top is the perfect cell's highest level, moved by r²SCAN's step from its k-point to the true top, and the gap of 3.3 eV is HSE06's by our DFT code. These values leave out spin–orbit coupling, which narrows the ground state's gap by 0.75 eV.", "As the Fermi level rises through the gap, the defect's charge goes from +1 to −1, then −3. (+1/−1) lies 2.38 eV above the valence-band top and 0.88 eV below the conduction-band bottom. It takes more than one electron at once, but there the charge 0 lies 0.07 eV higher, so near that a negative U isn't shown. (−1/−3) lies 2.68 eV above the valence-band top and 0.58 eV below the conduction-band bottom. It takes more than one electron at once (negative U), and there the charge −2 lies 0.26 eV higher.", "Counting from the valence-band top, the study from r²SCAN+rVV10's energies, in the same gap, has (+1/−1) at 2.37 eV; (−1/−3) at 2.70 eV.", "At a charge of +1, it has 4 Br at 2.77 to 3.63 Å and 4 I at 3.04 to 3.77 Å, where Pb had 4 Br at 2.98 to 3.43 Å and 4 I at 3.21 to 3.66 Å. At a charge of −1, it has 3 Br at 2.93 to 3.48 Å, 2 I at 2.94 to 3.26 Å and 1 Pb at 3.09 Å, where Pb had 4 Br at 2.98 to 3.43 Å and 4 I at 3.21 to 3.66 Å (of which 2 I are now 4.02 to 4.54 Å away and 1 Br is now 3.96 Å away), and lies 1.1 Å off the site. At a charge of −3, it has 4 Br at 2.90 to 3.64 Å, 2 Pb at 3.11 Å and 2 I at 3.66 to 3.83 Å, where Pb had 4 Br at 2.98 to 3.43 Å and 4 I at 3.21 to 3.66 Å (of which 2 I are now 3.81 to 3.91 Å away), and lies 0.6 Å off the site, and one Pb atom has moved 1.6 Å towards the defect's site."]}, "run_times": {"this_property": ["Our DFT code, r²SCAN single point, 2 runs (12 atoms): 7 s (45 k-points) and 16 s (108 k-points) on 4 vCPUs (AMD EPYC).", "Our DFT code, r²SCAN single point with band energies, 3 runs (12 atoms): from 15 s (45 k-points, bands at 64 k-points) to 43 s (72 k-points, bands at 4 k-points) on 4 vCPUs, summing to 81 s.", "Our DFT code, r²SCAN single point with band energies (12 atoms, 45 k-points, bands at 27 k-points): 3 s on one H100 GPU.", "Our DFT code, HSE06 single point with band energies (12 atoms, 45 k-points, bands at 7 k-points): 3.0 min on 16 vCPUs (Intel Xeon).", "Our DFT code, r²SCAN DFPT Γ-point phonons, permittivity and Born charges with their ground state (12 atoms, 45 k-points, 84-point k-mesh for the density and further k-points of its own for the field's response): 6 s on one H100 GPU.", "Our DFT code, r²SCAN DFPT Γ-point phonons with their ground state (12 atoms, 96 k-points): 46 s on 16 vCPUs (AMD EPYC).", "pydefect, finite-size charge corrections, 27 runs: 2 to 3 s each on 4 vCPUs, summing to 59 s.", "Its runs, timed or not, include those on the perfect crystal, and the semilocal search for the defect's structures."]}}